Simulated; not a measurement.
{"formula": "Zr3C2As", "space_group": "P6_3/mmc", "property": "orbital make-up of the electronic states", "method": {"name": "r²SCAN, with Löwdin's projections of the states", "program": "our DFT code", "known_error": "In our tests on 61 crystals, our DFT code and VASP agreed within 0.05 eV on a centre and 1 point on a share nine times in ten, but another choice of orbitals often changes a share by 10 to 60% of itself, and typically moves a centre by 0.1 eV, or by 0.3 for an early metal's d and 0.7 for a metal's p."}, "notes": ["Our DFT code projects the states on free atoms' orbitals, made orthogonal by Löwdin's method, and our own script averages over energy, so counts and shares are approximate.", "A shell's centre is the mean energy of the middle 80% of its filled states, over all its element's atoms, and its marks are the means around their 10% and 90% points. Its count includes its share of the bonds, so a formally empty shell has one too.", "Energies are from the Fermi level, and states are counted down to −17 eV. A shell may have gaps between its marks, so its centre is a mean and needn't be a level. Weight in a distant band can pull a mark far out, and the centre too.", "Densities of states are of both spins, and are converged to about 5%, except beside narrow peaks and in dips. Those at the Fermi level are averaged over about 0.1 eV, so beside a steep edge they take in its tail.", "The rest of the states lies in shells that aren't named, such as most elements' outer s, or in no orbital, as between the atoms. Most metals' empty p shells aren't projected on, so their neighbours' counts and shares take in part of that weight."], "values": {"filled_shells": {"Zr 4d": {"electrons_per_atom": 2.8, "centre_eV": null, "lower_mark_eV": null, "upper_mark_eV": -0.9}, "C 2p": {"electrons_per_atom": 3.3, "centre_eV": -2.96, "lower_mark_eV": -4.5, "upper_mark_eV": -2.0}, "As 4s": {"electrons_per_atom": 1.5, "centre_eV": -11.0, "lower_mark_eV": -12.0, "upper_mark_eV": -8.7}, "As 4p": {"electrons_per_atom": 3.8, "centre_eV": -2.98, "lower_mark_eV": -4.9, "upper_mark_eV": -0.8}}, "states_at_the_fermi_level_per_eV_per_atom": 0.33, "mean_states_per_eV_per_atom_in_ranges_from_the_fermi_level": {"−1.5 to 0 eV": 0.26, "−0.3 to 0 eV": 0.36, "0 to 0.3 eV": 0.31, "0 to 1.5 eV": 0.29}, "shares_at_the_fermi_level_percent": {"Zr 4d": 71, "As 4p": 16, "C 2p": 10, "As 4s": 1, "the rest": 3}, "states_at_the_fermi_level_per_eV_per_atom_of_its_element": {"Zr 4d": 0.46, "C 2p": 0.1, "As 4s": 0.011, "As 4p": 0.31}}, "structure": {"cell": {"a": 3.437, "c": 17.953}, "sites": [["Zr", "2a", 0, 0, 0], ["Zr", "4f", "1/3", "2/3", 0.1437], ["C", "4f", "1/3", "2/3", 0.5773], ["As", "2b", 0, 0, 0.25]], "relaxed_in": "r²SCAN", "starting_structure": "a calculated one from the Open Quantum Materials Database"}, "ground_state": {"method": "r²SCAN", "program": "our DFT code", "energy_above_hull_meV_per_atom": 4, "magnetic_order": "none"}, "notes_on_the_results": {"notes": ["Part of Zr 4d lies far down, among the s bands, which pull its lower mark down to −8.8 eV, and can pull its centre too, which comes out at −3.22 eV, so neither is given as a value.", "Within 1.5 eV of the Fermi level the density of states, per eV and atom and averaged over about 0.1 eV, is highest (0.61) at the upper end of that range. Within 1.5 eV of the Fermi level it is lowest (0.15) at −1.00 eV."]}, "run_times": {"this_property": ["Our DFT code, r²SCAN single point with density of states (12 atoms, 432 k-points, 1,936-point k-mesh for the density of states): 17 s on 16 vCPUs (AMD EPYC)."]}}